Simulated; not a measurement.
{"formula": "Cs2KTlCl6", "space_group": "Fm-3m", "property": "band gap", "method": {"name": "HSE06, without phonons or spin–orbit coupling, but for the values that name the coupling", "program": "dft", "known_error": "In our tests on 150 semiconductors to which it gave 1 to 4 eV, HSE06 missed the measured gap by 0.3 eV on average, and was up to about 1 eV too narrow in ionic ones."}, "notes": ["The change that spin–orbit coupling makes to the gap is from HSE06 made self-consistent with it."], "values": {"band_gap_eV": 3.76, "gap_type": "indirect", "valence_top_at": "L", "conduction_bottom_at": "Γ", "least_direct_gap_eV": 3.8, "least_direct_gap_at": "Γ", "band_gap_with_spin_orbit_eV": 3.74, "least_direct_gap_with_spin_orbit_eV": 3.79}, "structure": {"cell": {"a": 10.98}, "sites": [["Cs", "8c", 0.25, 0.25, 0.25], ["K", "4a", 0, 0, 0], ["Tl", "4b", 0.5, 0.5, 0.5], ["Cl", "24e", 0.2652, 0, 0]], "relaxed_in": "r²SCAN+rVV10", "starting_structure": "a calculated one from the Materials Project"}, "ground_state": {"method": "r²SCAN+rVV10", "program": "dft", "energy_above_hull_meV_per_atom": 13, "band_gap_eV": 2.94, "band_gap_with_spin_orbit_eV": 2.93, "magnetic_order": "none"}, "run_times": {"this_property": ["HSE06 single point with band energies, 2 runs (10 atoms): 10 s (16 k-points, bands at 1 k-point) and 19 s (3×3×3 k-mesh, bands at 3 k-points) on 16 vCPUs (Intel Xeon).", "HSE06+SOC single point with band energies (10 atoms, 16 k-points, bands at 1 k-point): 65 s on 16 vCPUs (Intel Xeon).", "Together these used 25 vCPU-minutes."]}}